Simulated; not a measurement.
{"formula": "ZrCoH3", "space_group": "Cmcm", "property": "relaxed structure and formation energy", "method": {"name": "r²SCAN", "program": "dft", "known_error": "On magnetic metals in our tests, it missed measured formation enthalpies by 0.08 eV per atom and volumes by 2% on average. Its competing phases and elements may have used one too. Put on one zero, their energies agreed within 0.13 meV per atom in nine of ten, but about one magnetic run in fifty ended in another state."}, "notes": ["A learned potential took the relaxation's first steps, and DFT finished it. No distortion of lower symmetry was looked for, except any that an order of spins or orbitals brings, so the crystal may be unstable against one.", "The hull is built from a list of measured and predicted phases of these elements, in the same method. Most of those were relaxed by a learned potential and then loosely by DFT, which in a few left the potential's cell as it was.", "In our tests the cohesive energies of 22 transition metals missed by 0.4 eV per atom on average, and a compound carries its elements' errors in proportion.", "The states at the Fermi level are averaged over about 0.1 eV.", "The formation energy leaves out zero-point energy, which matters with so much hydrogen.", "A label such as H1 counts that element's sites, in the structure's order.", "Our list of phases has no other structure of this formula, so none was compared.", "r²SCAN can give a metal moments that are too large, or that the real one lacks, and can choose the wrong order."], "caution": "Some of these results are doubtful; see the notes after them.", "values": {"formation_energy_eV_per_atom": -0.442, "energy_above_hull_meV_per_atom": 0, "cohesive_energy_eV_per_atom": 3.93, "band_gap_eV": 0.0, "states_at_fermi_level_per_eV_per_atom": 0.2, "unenhanced_sommerfeld_coefficient_mJ_per_K2_per_mol_of_atoms": 0.48, "density_g_per_cm3": 6.37, "volume_Å3_per_atom": 7.99, "magnetic_order": "antiferromagnetic", "kind_of_order_is_decided_in_this_method": true, "net_moment_μB_per_formula_unit": 0.0, "dimensions_of_bonding": 3, "is_polar": false, "nearest_neighbours_Å": {"Co–H": 1.62, "Zr–H": 2.14}, "neighbours": {"Zr": "9 H (4 at 2.14, 3 at 2.18 and 2 at 2.25 Å), 7 Co (2 at 2.79, 4 at 2.85 and 1 at 3.08 Å) and 4 Zr (2 at 3.50 and 2 at 3.52 Å)", "Co": "4 H (2 at 1.62 and 2 at 1.75 Å), 2 Co at 2.68 Å and 7 Zr (2 at 2.79, 4 at 2.85 and 1 at 3.08 Å)", "H1": "2 Co at 1.75 Å (180° apart) and 3 Zr (1 at 2.18 and 2 at 2.25 Å)", "H2": "1 Co at 1.62 Å and 3 Zr (2 at 2.14 and 1 at 2.18 Å)"}, "lowest_mixture_of_other_formulas": [{"formula": "ZrH2", "space_group": "I4/mmm", "share_of_atoms": 0.6, "formation_energy_eV_per_atom": -0.633, "structure_is_from": "the Materials Project"}, {"formula": "Co", "share_of_atoms": 0.2}, {"formula": "H2", "share_of_atoms": 0.2}], "energy_above_that_mixture_meV_per_atom": -62}, "measured": ["Measured: density 6.5 g/cm³."], "structure": {"cell": {"a": 3.496, "b": 10.507, "c": 4.348}, "sites": [["Zr", "4c", 0, 0.1319, 0.25], ["Co", "4c", 0, 0.4252, 0.25], ["H", "4c", 0, 0.9249, 0.25], ["H", "8f", 0, 0.3113, 0.5019]], "relaxed_in": "r²SCAN", "before_relaxation": {"source": "a calculated one from the Materials Project", "space_group": "Cmcm", "cell": {"a": 3.482, "b": 10.461, "c": 4.369}, "sites": [["Zr", "4c", 0, 0.1322, 0.25], ["Co", "4c", 0, 0.4242, 0.25], ["H", "4c", 0, 0.9255, 0.25], ["H", "8f", 0, 0.3114, 0.5034]]}}, "notes_on_the_results": {"notes": ["The formation energy is relative to ω-Zr (lower in r²SCAN than its usual form), ferromagnetic fcc Co (lower in r²SCAN than its usual form) and H₂ molecules.", "The relaxed crystal is itself among the listed phases, one from the Materials Project, and the Materials Project or the COD lists a sample in its space group.", "In its magnetic order, a distortion strains the crystal by up to 0.4% and shifts atoms by up to 0.01 Å, which is averaged out in the structure that is given.", "It has no gap, as the valence and conduction bands overlap, by at least 0.66 eV."]}, "run_times": {"relaxation_and_ground_state": ["r²SCAN single point, 5 runs (10 atoms): from 8 s (144 k-points, spin-polarised) to 17 s (540 k-points, spin-polarised, light settings) on 4 vCPUs (AMD EPYC), summing to 60 s.", "r²SCAN single point, 10 runs (spin-polarised): from 7 s (20 atoms, 270 k-points, light settings) to 35 s (20 atoms, 630 k-points) on 16 vCPUs, summing to 2.2 min.", "r²SCAN relaxation, 3 runs (spin-polarised): from 12 s (10 atoms, 480 k-points, 7 steps) to 28 s (20 atoms, 288 k-points, 6 steps) on 16 vCPUs (AMD EPYC), summing to 55 s.", "r²SCAN single point with band energies, 4 runs (20 atoms, 630 k-points, spin-polarised): from 27 s to 43 s (both of those: bands at 395 k-points) on 16 vCPUs (AMD EPYC), summing to 2.1 min.", "Together these used 87 vCPU-minutes."]}}